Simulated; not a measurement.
{"formula": "ScRh3", "space_group": "I4/mmm", "property": "electric field gradients and quadrupole couplings", "method": {"name": "r²SCAN", "program": "dft", "known_error": "In our tests on 74 crystals, 83 quadrupole couplings of various elements lay typically 10% from the measured ones, and within 25% four times in five, though small ones can be far off."}, "notes": ["The gradients are for atoms at rest. Vzz is the tensor's principal value of largest size. A coupling is the size of eQVzz/h, for the isotope's tabulated quadrupole moment Q (Stone, IAEA, INDC(NDS)-0833, 2021). A site's number counts its element's sites in the structure's order."], "caution": "Some of these results are doubtful; see the notes after them.", "structure": {"cell": {"a": 3.895, "c": 15.644}, "sites": [["Sc", "4e", 0, 0, 0.1202], ["Rh", "4c", 0, 0.5, 0], ["Rh", "4d", 0, 0.5, 0.25], ["Rh", "4e", 0, 0, 0.3729]], "relaxed_in": "r²SCAN", "starting_structure": "a calculated one from the Alexandria database"}, "values": {"sites": {"Sc": {"Vzz_1e21_V_per_m2": 0.05, "asymmetry": 0.0, "Vzz_axis": "along c", "isotope": "45Sc", "quadrupole_coupling_size_MHz": 0.26, "highest_NQR_line_MHz": 0.056}, "Rh1": {"Vzz_1e21_V_per_m2": -5.79, "asymmetry": 0.0}, "Rh2": {"Vzz_1e21_V_per_m2": 4.17, "asymmetry": 0.0}, "Rh3": {"Vzz_1e21_V_per_m2": -4.18, "asymmetry": 0.0}}}, "ground_state": {"method": "r²SCAN", "program": "dft", "energy_above_hull_meV_per_atom": 31, "magnetic_order": "none"}, "notes_on_the_results": {"notes": ["At Rh1, Rh2 and Rh3, a coarser mesh of k-points may change the gradient by up to a quarter, or by 0.04 × 10²¹ V/m² where it is small.", "The remaining notes are on the crystal's structure and ground state.", "The crystal lies 31 meV per atom above another structure of this formula, a measured one (COD 2310176) in space group Pm-3m."]}, "run_times": {"this_property": ["r²SCAN single point with electric field gradients (8 atoms, 3,456 k-points): 15 s on 16 vCPUs (AMD EPYC).", "r²SCAN single point with electric field gradients (8 atoms, 1,600 k-points): 24 s on 4 vCPUs (AMD EPYC).", "Together these used 5.6 vCPU-minutes."]}}